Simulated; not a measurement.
{"formula": "Al2TiBr8", "space_group": "C2/c", "property": "Bader charges", "method": {"name": "r²SCAN+U+rVV10 (U = 1.4 eV on Ti), with Bader's analysis of the density", "program": "our DFT code", "known_error": "In our tests on over 100 crystals, our DFT code's and VASP's mean charges of an element differed by 0.01 e in the median, and by about 0.3 e at most, in perchlorates, where our DFT code's match a calculation with all the electrons."}, "notes": ["A Bader charge is not an oxidation state: in a salt it's usually smaller, and in an alloy it also counts how the atoms share the space.", "Our own script averages the atoms' charges, and gives any maximum of the density on a bond between two like atoms of a non-metal or metalloid to those atoms.", "The remaining notes are on the crystal's structure and ground state.", "In our tests on five chlorides and bromides, the gap in r²SCAN with a U was up to 1.5 eV too narrow.", "r²SCAN+U+rVV10 can choose the wrong magnetic order, or give one to a crystal that really has none."], "structure": {"cell": {"a": 18.126, "b": 7.93, "c": 12.481, "beta": 131.56}, "sites": [["Al", "8f", 0.0896, 0.2552, 0.0332], ["Ti", "4e", 0, 1.0095, 0.25], ["Br", "8f", 0.0709, 0.2396, 0.6887], ["Br", "8f", 0.0896, 0.2594, 0.2209], ["Br", "8f", 0.1597, 0.0066, 0.0347], ["Br", "8f", 0.1692, 0.4878, 0.0515]], "relaxed_in": "r²SCAN+U+rVV10 (U = 1.4 eV on Ti)", "starting_structure": "a calculated one from the Materials Project"}, "values": {"mean_charges_e": {"Al": 2.36, "Ti": 1.47, "Br": -0.77}, "mean_basin_volumes_Å3": {"Al": 5.4, "Ti": 12.9, "Br": 38.9}}, "ground_state": {"method": "r²SCAN+U+rVV10", "program": "our DFT code", "energy_above_hull_meV_per_atom": 0, "magnetic_order": "antiferromagnetic"}, "run_times": {"this_property": ["Our DFT code, r²SCAN+U+rVV10 single point with Bader charges (22 atoms, 60 k-points, spin-polarised): 88 s on 16 vCPUs (AMD EPYC)."]}}